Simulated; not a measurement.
{"step": "Al(C2H5)3* → Al(C2H5)2* + C2H5*", "covered_by": "Al*, 13 in the cell, or 14.3 a nm²", "face": "CoAl(110)", "about": "Part of a network of reactions for the thermal atomic layer deposition of CoAl on itself. The slab was cut from the crystal at rev-vdW-DF2's lattice (a = 2.839 Å), and is 6.2 Å thick, with its lowest 50% of atoms held and Al and Co outermost. It's the face that NiAl and RhAl have lowest in rev-vdW-DF2, and its surface energy is 5% above that of CoAl's own lowest, (210), at the middle of the film's range of chemical potentials. In rev-vdW-DF2's tests of this slab with Cl, CO and an adatom, a finer k-mesh than the energies' moved an energy of adsorption by up to 0.02 eV (0.8%), a wider cell (where the site was the same) by 0.006 eV (0.3%), and more held layers by 0.04 eV (1.9%), where the percentages are of those energies' mean size. The clean slab has no moment in rev-vdW-DF2, but r²SCAN+rVV10 has a magnetic state that is 41 meV an atom lower, which isn't used.", "method": "Plane-wave PAW DFT in our DFT code. rev-vdW-DF2 made the structures and vibrations, from starts that learned potentials proposed, and r²SCAN+rVV10, optB88-vdW and RPBE are single points on those structures. optB88-vdW is close kin to rev-vdW-DF2, so their agreement shows little. RPBE has no dispersion, so it binds large fragments too weakly, to the slab and to each other. A star marks what is adsorbed. Energies are electronic, with no zero-point energy unless they say so. PET-MAD ran with D3 dispersion. The slab is Al32Co32, with its lowest 32 atoms held, in a cell of 0.91 nm² by 27.5 Å, with a dipole correction. Its k-mesh is 2×2 shifted for structures and 3×3 shifted for energies, which are extrapolated from a Gaussian smearing of 0.2 eV. Each energy had a search for lower electronic states. rev-vdW-DF2's also tested for a magnet, and the other methods have spin only where it found one. In a bond or a structure the slab's atoms are marked (s) and the layer's (l), and z is from the slab's highest atom under the layer alone. Atoms count as bonded within 1.22 times the sum of their covalent radii plus 0.1 Å, and hollows of different stacking aren't told apart. Wavenumbers are with the slab held still, so by the reduced mass the stretch of a bond to one of its atoms is too low, by up to about half where that atom is much the lighter. The layer is held still too, so the stretch of a heavy atom's bond to one of its light atoms can be several times too low. The layer serves as the surface. Its atoms stay near their places in the lowest arrangement found in which all touch the slab, and none of the slab's moves by over about 1.8 Å. Each energy is taken against that layer alone. Whatever the equation names is added to the whole layer. Whether such a layer would form, or last at a process's temperature, isn't tested here. Each reactant and product is at its lowest found, in a cell of its own with the whole layer.", "the_layer_alone_in_rev-vdW-DF2": {"copies_by_their_bonds": {"Al to 2 Al and 2 Co": 8, "Al to 2 Al": 3, "no bond to the slab": 2}, "contacts_of_bonding_length_between_copies": {"Al–Al": 30}}, "search": "The learned potential PET-MAD began 18 scans and 40 guesses with the bonds half made, and refined the lowest. DFT tried 4 of its lowest paths, and a lower one may exist. Moves between sites are taken to be faster than the step.", "known_errors": ["Against 15 barriers of small molecules on Ru, Rh, Ir and NiAl, derived from measurements (three are those of functionals that match molecular beams, one of them RPBE), the mean absolute error was 0.41 eV (46% of the mean size) in rev-vdW-DF2, 0.50 (55%) in r²SCAN+rVV10, 0.35 (39%) in optB88-vdW and 0.16 (18%) in RPBE. On average rev-vdW-DF2 put the 7 from the gas 0.56 eV (77%) too low, the 5 splittings on the surface 0.29 eV (31%) too low and the 3 recombinations 0.28 eV (22%) too high. In rev-vdW-DF2, 29 differences between them of over 0.2 eV (0.87 on average) were 58% off, and 86% had the right sign. So rev-vdW-DF2 missed our pass mark (0.2 eV and 25%, with differences under 50% off and 85% right in sign). RPBE met it. Trends between faces are barely tested. No measured case had a halogen, a precursor or a large ligand, or was on Mo or a silicide.", "In all 26 whole reactions that were checked against tabulated enthalpies (of metal halides, carbonyls and RuO₄), all four methods put the way from the gaseous precursor to the film too far uphill, by a mean 1.6 to 1.9 eV a molecule (47% to 57% of the mean size). Their spread doesn't show this error, and how it's shared among the steps is unknown.", "That check is of clean faces. Among spectators only two values were checked, water's binding among O on Ru and CO's barrier to burning among O on Rh (with 0.44 of a layer, against the measured 0.5), and the mean absolute error was 0.18 eV (20% of the mean size) in rev-vdW-DF2, 0.33 (37%) in r²SCAN+rVV10, 0.18 (21%) in optB88-vdW and 0.27 (30%) in RPBE. These are too few for a pass.", "A lower arrangement may exist. A fragment that is no step's reactant has seldom had such a start.", "Of 161 random states and tops on covered faces, a search twice as long from another seed found one lower by over 0.1 eV for 29 (18%), by 1.12 eV at most, and only a higher one for 25. It found one for 1 of the 2 that had none.", "In 14 random cases with no spin in the narrower cells, VASP's r²SCAN+rVV10 gave the saddles' heights over their two ends within 0.008 eV of this program's on average (1.0% of their mean size), and 0.04 eV at worst."], "outcome": "The top is a saddle that was converged on DFT's forces, with a negative curvature along its mode. DFT relaxations from its two sides gave the structures before and after it. Those could stop at 0.05 eV/Å, so either may be a shelf and no true minimum.", "top_above_the_reactants_eV": {"covered": {"rev-vdW-DF2": 0.01, "r²SCAN+rVV10": 0.02, "optB88-vdW": 0.01, "RPBE": -0.01, "range": "0.03 eV, of values near zero (0.01 eV without RPBE)"}}, "top_above_the_free_molecule_eV": {"covered": {"rev-vdW-DF2": -1.65, "r²SCAN+rVV10": -1.76, "optB88-vdW": -1.74, "RPBE": -0.57, "range": "1.19 eV, 83% of their mean size (0.11 eV without RPBE)", "signs": "agree"}}, "rates": {"about": "By transition-state theory, at kT/h over the highest in free energy of the top and the two sides, with no tunnelling, diffusion or count of equivalent paths. Where two fragments meet, a constant is per site, and is to be multiplied by both coverages. The adsorbate's atoms vibrate harmonically on a rigid slab, with imaginary modes and those under 50 cm⁻¹ raised to that, which understates the entropy of what is loosely bound. They leave out the layer's own vibrations and the entropy of its arrangements. The products apart have no energy here, so no rise to them is counted.", "°C": [200, 300, 400], "forward": {"rev-vdW-DF2_zero_point_change_to_the_top_eV": -0.01, "rev-vdW-DF2_prefactor_over_the_top_at_300_°C_per_s": "4.4e+12", "log10_rate_constant_per_s": {"rev-vdW-DF2": [12.6, 12.7, 12.7], "r²SCAN+rVV10": [12.5, 12.6, 12.6], "optB88-vdW": [12.7, 12.7, 12.7], "RPBE": [12.9, 12.8, 12.8], "range": [0.4, 0.2, 0.2], "range_without_RPBE": [0.2, 0.1, 0.1]}}, "from_the_gas": {"about": "Of an ideal gas that is trapped at every collision, and then either leaves or takes this step, on 15 sites a nm².", "collisions_per_site_and_s_at_10_Pa": [7600.0, 6900.0, 6300.0], "log10_chance_per_collision": {"rev-vdW-DF2": [0.0, 0.0, 0.0], "r²SCAN+rVV10": [0.0, 0.0, 0.0], "optB88-vdW": [0.0, 0.0, 0.0], "RPBE": [-0.5, -1.2, -1.8], "range": [0.5, 1.2, 1.8], "range_without_RPBE": [0.0, 0.0, 0.0]}}}, "in_rev-vdW-DF2": {"apart": {"Al(C2H5)3*": "Al to 2 Al; C to 1 Al"}, "along_the_path": {"before": {"eV_against_the_top_on_the_structures_mesh": 0.0, "parting_Al1–C2_Å": 2.47, "bonded": "Al to 2 Al; C to 1 Al"}, "top": {"eV_against_the_top_on_the_structures_mesh": 0.0, "parting_Al1–C2_Å": 2.68, "bonded": "Al to 2 Al; C to 1 Al"}, "after": {"eV_against_the_top_on_the_structures_mesh": -0.19, "parting_Al1–C2_Å": 4.04, "bonded": "Al to 2 Al; C to 1 Al"}}, "at_the_top": {"bonds_to_the_slab_Å": {"Al1–Al(l)": [2.72, 2.82], "C2–Al(l)": [2.04]}, "own_bonds_Å": {"C2–C5": 1.54, "Al1–C9": 1.99, "C9–C12": 1.54, "Al1–C16": 2.0, "C16–C19": 1.53}, "bader_charge_e": -0.53, "bader_charges_e": {"Al1": 1.72, "C2": -0.71, "C5": 0.03, "C9": -0.64, "C12": 0.02, "C16": -0.65, "C19": 0.03}, "work_function_eV": {"the_layer_alone": 4.09, "with_it": 4.04}, "wavenumbers_cm-1": "25 41 56 63 74 83 90 95 119 136 148 166 193 202 211 234 247 297 426 513 551 555 600 621 881 882 898 922 934 942 967 972 991 1157 1162 1166 1197 1201 1210 1355 1357 1363 1383 1387 1389 1435 1436 1437 1444 1447 1449 2880 2881 2898 2900 2910 2912 2916 2918 2919 2951 2958 2968 2976 2982 2989", "structure_Å": "Al1 0.00 0.00 4.72; C2 -2.46 -0.69 5.53; H3 -1.66 -0.32 6.20; H4 -3.31 -0.02 5.77; C5 -2.79 -2.15 5.89; H6 -3.66 -2.51 5.33; H7 -3.01 -2.26 6.96; H8 -1.95 -2.82 5.65; C9 0.95 -1.49 5.65; H10 0.52 -1.57 6.67; H11 0.77 -2.47 5.18; C12 2.46 -1.21 5.75; H13 2.66 -0.26 6.27; H14 3.00 -2.00 6.28; H15 2.92 -1.12 4.75; C16 0.06 1.74 5.70; H17 0.90 2.32 5.27; H18 0.40 1.46 6.72; C19 -1.20 2.61 5.80; H20 -1.00 3.56 6.33; H21 -1.59 2.88 4.80; H22 -2.01 2.10 6.33; Al(l) -2.49 -0.49 3.49; Al(l) -0.16 -0.30 2.02"}}, "notes": ["On the clean face's lowest proposed path DFT found no saddle, as it only falls towards the products, so there is no top to compare."], "doubts": ["Some of these results are doubtful; see the notes after them."], "notes_on_the_results": {"doubts": ["In rev-vdW-DF2 5 of 6 starts of Al(C2H5)3* didn't stay as they were. The lowest of those became Al(C2H5)2* + C2H5*, 0.21 eV below the given state, which may be short-lived.", "On PET-MAD 38 of 112 starts of Al(C2H5)3* broke up, so it may split as it lands. Its state is only the lowest that stayed whole.", "In rev-vdW-DF2 4 of 5 starts of Al(C2H5)3* on the clean face didn't stay as they were. The lowest of those became Al(C2H5)2* + C2H5*, 0.38 eV below the given state, which may be short-lived.", "On a rigid slab the saddle has no imaginary mode, so its lowest one is left out of the rates."]}, "run_times": ["a search for a fragment's layers with the learned potential PET-MAD (84 atoms): 1,540 s on 16 vCPUs (AMD EPYC).", "anneals by molecular dynamics, and relaxations with a learned potential, and not DFT (77 atoms): 107 s on one shared H100.", "relaxations with a learned potential, and not DFT (77 atoms): 1 s on one shared H100.", "rev-vdW-DF2 relaxation of a slab in our DFT code, 5 runs (77 atoms): 40 to 51 s each on 16 vCPUs (AMD EPYC).", "rev-vdW-DF2 single point on a slab in our DFT code, with a search for lower electronic states, 4 runs (77 to 99 atoms): 37 to 428 s each on 16 vCPUs (AMD EPYC, Intel Xeon).", "a search for a fragment's poses with the learned potential PET-MAD (99 atoms): 2,798 s on 16 vCPUs (Intel Xeon).", "a search for a step's saddles with the learned potential PET-MAD (99 atoms): 1,370 s on 16 vCPUs (Intel Xeon).", "rev-vdW-DF2 search for a saddle and its ends in our DFT code, with the learned potential PET-MAD choosing the steps (99 atoms): 1,226 s on 16 vCPUs (AMD EPYC).", "r²SCAN+rVV10 single point on a slab in our DFT code, with a search for lower electronic states, 2 runs (77 to 99 atoms): 112 to 196 s each on 16 vCPUs (AMD EPYC, Intel Xeon).", "optB88-vdW single point on a slab in our DFT code, with a search for lower electronic states, 2 runs (77 to 99 atoms): 34 to 39 s each on 16 vCPUs (AMD EPYC).", "RPBE single point on a slab in our DFT code, with a search for lower electronic states, 2 runs (77 to 99 atoms): 24 to 74 s each on 16 vCPUs (AMD EPYC, Intel Xeon).", "rev-vdW-DF2 force constants of an adsorbate by finite differences in our DFT code, 4 runs (99 atoms): 291 to 397 s each on 16 vCPUs (AMD EPYC)."]}